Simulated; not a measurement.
{"formula": "LaAu3Zn9", "space_group": "C2/m", "property": "Mössbauer parameters", "of": {"nucleus": "197Au"}, "method": {"name": "r²SCAN", "program": "dft", "known_error": "Those of linear gold(I) were 11 to 38% too small, and those of square-planar gold(III) up to 1.9 mm/s off, most of all where the measured one is near zero."}, "notes": ["Spin–orbit coupling is left out, which can move the gradients at and beside Au. In our tests it moved some heavy elements' by next to nothing, and Bi's in Bi₂Se₃ by over half.", "Where the asymmetry is near 1, the signs and Vzz's axis say little.", "The line was fitted to shifts from −1.47 to +2.45 mm/s, so one outside that range may be further off."], "caution": "Some of these results are doubtful; see the notes after them.", "values": {"sites": {"Au1": {"isomer_shift_mm_per_s": null, "quadrupole_splitting_mm_per_s": -0.58, "Vzz_1e21_V_per_m2": -5.41, "asymmetry": 0.22, "Vzz_axis": "at 54° to its shortest bond (to Zn)"}, "Au2": {"isomer_shift_mm_per_s": null, "quadrupole_splitting_mm_per_s": 1.41, "Vzz_1e21_V_per_m2": 11.8, "asymmetry": 0.91, "Vzz_axis": "at 61° to its shortest bond (to Zn)"}}}, "structure": {"cell": {"a": 5.37, "b": 12.814, "c": 6.924, "beta": 112.94}, "sites": [["La", "2a", 0, 0, 0], ["Au", "2c", 0, 0, 0.5], ["Au", "4e", 0.25, 0.25, 0], ["Zn", "2d", 0, 0.5, 0.5], ["Zn", "8j", 0.1055, 0.3903, 0.2243], ["Zn", "8j", 0.1962, 0.1786, 0.3625]], "relaxed_in": "r²SCAN", "starting_structure": "a calculated one from the Alexandria database"}, "ground_state": {"method": "r²SCAN", "program": "dft", "energy_above_hull_meV_per_atom": 99, "magnetic_order": "none"}, "notes_on_the_results": {"notes": ["The parameters are for atoms at rest. Velocities are for the γ ray of 77.3 keV. The splitting has the sign of eQVzz, for the ground level's tabulated quadrupole moment Q of +547 mb (Stone, IAEA, INDC(NDS)-0833, 2021). A site's number counts its element's sites in the structure's order.", "At Au1 the isomer shift comes out as +3.12 mm/s.", "At Au1, a coarser mesh of k-points changes the quadrupole splitting by 0.03 mm/s.", "At Au2 the isomer shift comes out as +2.34 mm/s.", "By Löwdin's projections in the DFT code, Au1's d orbitals hold 9.74 electrons, and dxy + dx²−y² − (dxz + dyz)/2 − dz² is +0.01, with z along the axis of Vzz; Au2's d orbitals hold 9.73 electrons, and dxy + dx²−y² − (dxz + dyz)/2 − dz² is −0.04, with z along the axis of Vzz. These counts move charge from anions to cations, so they compare only between sites with like neighbours, and to about 0.03 electron. A positive imbalance makes Vzz more positive, but uneven p orbitals, which aren't counted, often outweigh it.", "The isomer shift is against a source in Pt, from the density at the nucleus by a straight line that is fitted to the measured shifts of 12 sites. It misses those by nearly a fifth of their range, so the shift isn't given as a value."]}, "run_times": {"this_property": ["r²SCAN single point with electric field gradients (13 atoms, 900 k-points): 48 s on 16 vCPUs (Intel Xeon).", "r²SCAN single point with electric field gradients on a coarser k-mesh as a check (13 atoms, 384 k-points): 87 s on 4 vCPUs (Intel Xeon).", "r²SCAN single point (13 atoms, 384 k-points): 42 s on 16 vCPUs (Intel Xeon).", "Together these used 30 vCPU-minutes."]}}